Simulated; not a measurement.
{"molecule": "(CF3)2CO", "what": "The cross section and rate for the ionisation of hexafluoroacetone by electrons, with its polarisability, in the gas", "formula": "C3F6O", "smiles": "FC(F)(F)C(=O)C(F)(F)F", "about": "Each species is calculated as one molecule in vacuum, in its lowest form found. Molecules are chosen to fill series, and some have never been made.", "series": ["The ions of perfluorinated carbonyl compounds, in the gas"], "method": {"structure": "The lowest form found of the neutral, a singlet, from starts that the learned potential OrbMol-v2 proposed. It was relaxed in ωB97X-D3(BJ), in PySCF.", "cross_section": "The binary-encounter-Bethe (BEB) model of Kim and Rudd (Phys. Rev. A 50, 3954), a formula with no fitted constant, on the binding and kinetic energies of Hartree–Fock orbitals from PySCF 2.15.1. Those are in def2-TZVP. The level with the largest share (99%) of the orbital that ωB97X-D3(BJ)'s ion lacks is moved to ωB97M-V's vertical ionisation energy, as is any that lies above that, and the others keep Hartree–Fock's energies, which are often too deep. The rates depend strongly on those levels, so they're rougher than the peak. It's the total over all the ions that a collision gives, but leaves out excitation followed by autoionisation. Orbitals of like energies are listed together.", "on_G₀W₀'s_levels": "The same sum, on ωB97X-D3(BJ)'s orbitals in that basis, with their binding energies from PySCF's G₀W₀ (density-fitted, by analytic continuation), and with no level moved. Each estimates a band of the photoelectron spectrum, without spin–orbit coupling, though beyond about 20 eV a real band often breaks up into satellites. Levels that DFT puts deeper than 40 eV only keep DFT's energies, and are marked so. A level's make-up is Löwdin's, in the free atoms' orbitals.", "dipole_and_polarisability": "ωB97M-V without its VV10 term, in PySCF, with all electrons in x2c-TZVPPall and diffuse functions. The polarisability is the electronic part alone, from the dipole in small static fields."}, "checks_against_measurements": ["On 13 measured peak cross sections of main-group molecules (etchants, CO2 and halides of Si, Ga, Ge and Sn), BEB on Hartree–Fock's levels is off by a mean of 1.54 Å² (20.6%), and it misses the limits that were set beforehand (20% in values, 50% in their differences, and 85% of those with the right sign). Its mean signed error is -9.8%, and its largest is 3.71 Å². Its differences between related molecules are 38% off, and 10 of the 11 that are clearly not zero have the right sign. On those 13, BEB on G₀W₀'s levels is off by 22.7%, and misses the limits too. On 7 more (alcohols, oxides of nitrogen and C2H2), which are too few to judge, the two are off by 12.5% and 20.6%, or 16.1% and 19.5% with a rough value for SiMe4.", "The rates, and the cross sections away from the peak, aren't checked.", "On 240 measured photoelectron bands up to 20 eV, of 50 small closed-shell molecules with no metal (matched in order), G₀W₀ is off by a mean of 0.24 eV (1.6%) and at most 1.0 eV, which passes the limit of 3% that was set beforehand. On 58 measured first bands of closed shells, many with heavy atoms, G₀W₀ is off by a mean of 0.15 eV (1.3%) and at most 0.5 eV, which passes the limit of 3% that was set beforehand. Radicals' aren't checked.", "On 16 measured polarisabilities (of hydrides, halides, three metallocenes and OsO4), ωB97M-V is off by a mean of 0.31 Å³ (3.6%), which passes the limit of 6% that was set beforehand, as do its trends. Its mean signed error is -2.2%, and its largest is 0.93 Å³. Its differences between related molecules are 11% off, and 23 of the 23 that are clearly not zero have the right sign."], "vertical_ionisation_energy_eV": {"ωB97M-V": 11.88, "PBE0-D3(BJ)": 11.69, "r²SCAN-D4": 11.36, "B2GP-PLYP-D3(BJ)": 12.11, "CCSD(T)": 12.06}, "Hartree–Fock_orbitals_[binding_eV,kinetic_eV,electrons]": [[13.8, 70.7, 2, "moved to the ionisation energy"], [16.5, 52.7, 2], [18.3, 77.0, 4], [18.9, 93.0, 8], [19.3, 89.7, 4], [20.3, 84.6, 8], [21.0, 75.8, 2], [23.4, 75.5, 8], [24.1, 62.6, 2], [25.4, 70.3, 2], [27.8, 76.1, 2], [29.7, 62.6, 2], [40.6, 74.1, 2], [45.6, 105.0, 8], [48.2, 91.0, 4], [313.2, 436.3, 6], [561.9, 794.5, 2], [717.7, 1013.4, 12]], "BEB_cross_section_Å²": {"12 eV": 0.00592, "15 eV": 0.167, "20 eV": 0.661, "30 eV": 3.46, "50 eV": 7.35, "70 eV": 9.22, "100 eV": 10.3, "200 eV": 9.78, "500 eV": 6.64, "1000 eV": 4.27}, "its_peak": {"eV": 124, "Å²": 10.4}, "BEB_rate_coefficient_for_Maxwellian_electrons_m³_per_s": {"kT = 2 eV": {"value": 2.5e-17, "with_the_methods'_highest_and_lowest_ionisation_energies": [2.2e-17, 3.3e-17]}, "kT = 3 eV": {"value": 3.3e-16, "with_the_methods'_highest_and_lowest_ionisation_energies": [3.1e-16, 3.8e-16]}, "kT = 5 eV": {"value": 3.7e-15, "with_the_methods'_highest_and_lowest_ionisation_energies": [3.6e-15, 4e-15]}, "kT = 10 eV": {"value": 3.4e-14, "with_the_methods'_highest_and_lowest_ionisation_energies": [3.4e-14, 3.5e-14]}}, "on_G₀W₀'s_levels": {"G₀W₀_levels_[binding_eV,kinetic_eV,electrons,make-up]": [[12.2, 73.4, 2, "59% O 2p"], [16.0, 79.3, 4, "60% F 2p, 26% O 2p"], [16.2, 95.6, 4, "97% F 2p"], [16.3, 80.5, 2, "63% F 2p"], [16.7, 89.8, 4, "89% F 2p"], [17.0, 90.7, 2, "98% F 2p"], [17.1, 80.1, 2, "75% F 2p"], [17.9, 83.8, 8, "96% F 2p"], [18.5, 75.2, 2, "51% O 2p, 25% F 2p"], [21.2, 76.7, 8, "72% F 2p"], [21.6, 62.0, 2, "50% F 2p, 38% C 2p"], [22.9, 73.0, 2, "57% F 2p, 21% C 2p"], [24.8, 78.5, 2, "44% F 2p, 20% F 2s"], [26.2, 63.3, 2, "32% C 2p, 28% C 2s"], [34.9, 75.1, 2, "54% O 2s"], [39.2, 105.3, 8, "81% F 2s"], [40.6, 89.3, 4, "67% F 2s, 22% C 2s", "DFT's"], [286.4, 435.7, 6, "99% C 1s", "DFT's"], [525.1, 793.8, 2, "100% O 1s", "DFT's"], [675.7, 1012.8, 12, "100% F 1s", "DFT's"]], "BEB_cross_section_Å²": {"15 eV": 0.137, "20 eV": 1.26, "30 eV": 4.84, "50 eV": 9.25, "70 eV": 11.2, "100 eV": 12.3, "200 eV": 11.4, "500 eV": 7.65, "1000 eV": 4.9}, "its_peak": {"eV": 118, "Å²": 12.4}, "BEB_rate_coefficient_for_Maxwellian_electrons_m³_per_s": {"kT = 2 eV": 3e-17, "kT = 3 eV": 4.6e-16, "kT = 5 eV": 5.4e-15, "kT = 10 eV": 4.6e-14}, "agreement": "Its first level, at 12.20 eV, is 3% above ωB97M-V's vertical ionisation energy. Its peak is 19% above that on Hartree–Fock's levels, and its rate at kT = 3 eV is 41% above theirs."}, "in_ωB97M-V": {"dipole_moment_D": 0.48, "mean_polarisability_Å³": 6.77}, "atoms_in_ωB97X-D3(BJ)_Å": "F 0.000 0.000 0.000; C -1.069 0.743 0.249; F -0.901 1.370 1.418; F -1.191 1.663 -0.716; C -2.347 -0.142 0.280; O -2.366 -1.232 -0.193; C -3.601 0.472 0.965; F -4.698 -0.157 0.567; F -3.715 1.772 0.673; F -3.486 0.342 2.293", "run_times": ["ωB97X-D3(BJ) relaxations of a neutral species, with its vibrations, and its single points in four functionals and with spin–orbit coupling, and its ions at that structure, its Hartree–Fock orbitals and its dipole in small fields, in PySCF (10 atoms): 744 s on 8 vCPUs (Intel Xeon).", "ωB97X-D3(BJ) single points of a neutral and its cation, with the neutral's Hartree–Fock orbitals and G0W0 levels, in PySCF (10 atoms): 57 s on 8 vCPUs (AMD EPYC)."]}